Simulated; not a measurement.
{"step": "Co(CO)3(NO)* → Co(CO)2(NO)* + CO*", "covered_by": "H*, 9 in the cell, or 8.1 a nm²", "face": "CoSi₂(111)", "about": "Part of a network of reactions for the thermal atomic layer deposition of CoSi2 on itself. The slab was cut from the crystal at rev-vdW-DF2's lattice (a = 5.349 Å), and is 10.7 Å thick, with its lowest 50% of atoms held and Si outermost. In rev-vdW-DF2 it had the lowest surface energy of 18 endings of 9 low-index faces that aren't polar, each in its smallest cell, at chemical potentials midway between those of the film's equilibria with its two neighbouring solids. In rev-vdW-DF2's tests of this slab with Cl, CO and an adatom, a finer k-mesh than the energies' moved an energy of adsorption by up to 0.02 eV (1.6%), a wider cell (where the site was the same) by 0.01 eV (1.2%), and more held layers by 0.09 eV (7.5%), where the percentages are of those energies' mean size.", "method": "Plane-wave PAW DFT in our DFT code. rev-vdW-DF2 made the structures and vibrations, from starts that learned potentials proposed, and r²SCAN+rVV10, optB88-vdW and RPBE are single points on those structures. optB88-vdW is close kin to rev-vdW-DF2, so their agreement shows little. RPBE has no dispersion, so it binds large fragments too weakly, to the slab and to each other. A star marks what is adsorbed. Energies are electronic, with no zero-point energy unless they say so. PET-MAD ran with D3 dispersion. The slab is Co36Si72, with its lowest 54 atoms held, in a cell of 1.12 nm² by 27.5 Å, with a dipole correction. Its k-mesh is 2×2 shifted for structures and 3×3 shifted for energies, which are extrapolated from a Gaussian smearing of 0.2 eV. Each energy had a search for lower electronic states. rev-vdW-DF2's also tested for a magnet, and the other methods have spin only where it found one. In a bond or a structure the slab's atoms are marked (s) and the layer's (l), and z is from the slab's highest atom under the layer alone. Atoms count as bonded within 1.22 times the sum of their covalent radii plus 0.1 Å, and hollows of different stacking aren't told apart. Wavenumbers are with the slab held still, so by the reduced mass the stretch of a bond to one of its atoms is too low, by up to about half where that atom is much the lighter. The layer is held still too, so the stretch of a heavy atom's bond to one of its light atoms can be several times too low. The layer's copies are spectators, and whatever the equation names is added to them. Every structure has that same count, which stay whole on the slab but are arranged anew, and its energy is taken against the layer alone, as its own search arranged it, which needn't be the lowest way. What is added can squeeze the spectators into the rest of a small cell, which can cost more than on a wide face at this coverage. Only a metal atom that is added, bare or in a complex, may bond to spectators, and not if one of its ligands is their like. Any other bond to one counts as another species, and so as another step. Whether such a layer would form, or last at a process's temperature, isn't tested here. Each reactant and product is at its lowest found, in a cell of its own with the whole layer. But Co(CO)3(NO)* was sought by landing the free molecule, so a lower form may lie behind a barrier. A path may pass through such a form, and the values still count from the given one.", "the_layer_alone_in_rev-vdW-DF2": {"copies_by_their_bonds": {"H to 1 Co and 1 Si": 8, "H to 1 Si": 1}}, "search": "The learned potential PET-MAD began 18 scans and 40 guesses with the bonds half made, tried tops in 96 further arrangements of the spectators, and refined the lowest. DFT tried 3 of its lowest paths, and a lower one may exist. Moves between sites, of the spectators too, are taken to be faster than the step.", "known_errors": ["Against 15 barriers of small molecules on Ru, Rh, Ir and NiAl, derived from measurements (three are those of functionals that match molecular beams, one of them RPBE), the mean absolute error was 0.41 eV (46% of the mean size) in rev-vdW-DF2, 0.50 (55%) in r²SCAN+rVV10, 0.35 (39%) in optB88-vdW and 0.16 (18%) in RPBE. On average rev-vdW-DF2 put the 7 from the gas 0.56 eV (77%) too low, the 5 splittings on the surface 0.29 eV (31%) too low and the 3 recombinations 0.28 eV (22%) too high. In rev-vdW-DF2, 29 differences between them of over 0.2 eV (0.87 on average) were 58% off, and 86% had the right sign. So rev-vdW-DF2 missed our pass mark (0.2 eV and 25%, with differences under 50% off and 85% right in sign). RPBE met it. Trends between faces are barely tested. No measured case had a halogen, a precursor or a large ligand, or was on Mo or a silicide.", "In all 26 whole reactions that were checked against tabulated enthalpies (of metal halides, carbonyls and RuO₄), all four methods put the way from the gaseous precursor to the film too far uphill, by a mean 1.6 to 1.9 eV a molecule (47% to 57% of the mean size). Their spread doesn't show this error, and how it's shared among the steps is unknown.", "That check is of clean faces. Among spectators only two values were checked, water's binding among O on Ru and CO's barrier to burning among O on Rh (with 0.44 of a layer, against the measured 0.5), and the mean absolute error was 0.18 eV (20% of the mean size) in rev-vdW-DF2, 0.33 (37%) in r²SCAN+rVV10, 0.18 (21%) in optB88-vdW and 0.27 (30%) in RPBE. These are too few for a pass.", "A lower arrangement may exist. A fragment that is no step's reactant has seldom had such a start.", "Of 161 random states and tops on covered faces, a search twice as long from another seed found one lower by over 0.1 eV for 29 (18%), by 1.12 eV at most, and only a higher one for 25. It found one for 1 of the 2 that had none.", "In 14 random cases with no spin in the narrower cells, VASP's r²SCAN+rVV10 gave the saddles' heights over their two ends within 0.008 eV of this program's on average (1.0% of their mean size), and 0.04 eV at worst."], "outcome": "The top is a saddle that was converged on DFT's forces, with a negative curvature along its mode. DFT relaxations from its two sides gave the structures before and after it. Those could stop at 0.05 eV/Å, so either may be a shelf and no true minimum.", "top_above_the_reactants_eV": {"covered": {"rev-vdW-DF2": 0.62, "r²SCAN+rVV10": 0.52, "optB88-vdW": 0.75, "RPBE": 1.2, "range": "0.68 eV, 88% of their mean size (0.23 eV without RPBE)"}, "clean": {"rev-vdW-DF2": 0.59, "r²SCAN+rVV10": 0.56, "optB88-vdW": 0.63, "RPBE": 0.92}}, "top_above_the_free_molecule_eV": {"covered": {"rev-vdW-DF2": 0.2, "r²SCAN+rVV10": 0.04, "optB88-vdW": 0.21, "RPBE": 1.41, "range": "1.37 eV, 295% of their mean size (0.17 eV without RPBE)", "signs": "agree"}, "clean": {"rev-vdW-DF2": 0.2, "r²SCAN+rVV10": 0.09, "optB88-vdW": 0.11, "RPBE": 1.13}}, "rise_of_the_top_from_the_clean_face_eV": {"rev-vdW-DF2": 0.01, "r²SCAN+rVV10": -0.05, "optB88-vdW": 0.09, "RPBE": 0.27, "range": "0.32 eV, 305% of their mean size (0.14 eV without RPBE)", "signs": "differ"}, "rates": {"about": "By transition-state theory, at kT/h over the highest in free energy of the top and the two sides, with no tunnelling, diffusion or count of equivalent paths. Where two fragments meet, a constant is per site, and is to be multiplied by both coverages. The adsorbate's atoms vibrate harmonically on a rigid slab, with imaginary modes and those under 50 cm⁻¹ raised to that, which understates the entropy of what is loosely bound. They leave out the layer's own vibrations and the entropy of its arrangements. The products apart have no energy here, so no rise to them is counted.", "°C": [200, 300, 400], "forward": {"rev-vdW-DF2_zero_point_change_to_the_top_eV": -0.05, "rev-vdW-DF2_prefactor_over_the_top_at_300_°C_per_s": "4.1e+11", "log10_rate_constant_per_s": {"rev-vdW-DF2": [5.6, 6.7, 7.4], "r²SCAN+rVV10": [6.6, 7.5, 8.1], "optB88-vdW": [4.1, 5.4, 6.4], "RPBE": [-0.6, 1.5, 3.1], "range": [7.2, 6.0, 5.0], "range_without_RPBE": [2.5, 2.1, 1.7]}}, "from_the_gas": {"about": "Of an ideal gas that is trapped at every collision, and then either leaves or takes this step, on 15 sites a nm². It assumes a free way to where the path begins, which may be a ready hole in the layer, so the real chance may be orders of magnitude lower.", "collisions_per_site_and_s_at_10_Pa": [6100.0, 5600.0, 5100.0], "log10_chance_per_collision_if_the_way_in_is_free": {"rev-vdW-DF2": [-7.4, -6.9, -6.5], "r²SCAN+rVV10": [-5.7, -5.5, -5.3], "optB88-vdW": [-7.5, -6.9, -6.6], "RPBE": [-20.2, -17.5, -15.5], "range": [14.5, 12.0, 10.2], "range_without_RPBE": [1.8, 1.4, 1.3]}}}, "in_rev-vdW-DF2": {"apart": {"Co(CO)3(NO)*": "it lies clear of the slab"}, "along_the_path": {"before": {"eV_against_the_top_on_the_structures_mesh": -0.08, "parting_Co1–C2_Å": 2.01, "bonded": "C to 1 Si (×2)"}, "top": {"eV_against_the_top_on_the_structures_mesh": 0.0, "parting_Co1–C2_Å": 2.5, "bonded": "Co to 1 Co and 1 Si; C to 1 Si (×2)"}, "after": {"eV_against_the_top_on_the_structures_mesh": -0.21, "parting_Co1–C2_Å": 3.4, "bonded": "Co to 1 Si; C to 1 Si"}}, "at_the_top": {"bonds_to_the_slab_Å": {"Co1–Si(s)": [2.65], "Co1–Co(s)": [2.79], "C2–Si(s)": [1.89], "C4–Si(s)": [2.06]}, "own_bonds_Å": {"C2–O3": 1.17, "Co1–C4": 1.86, "C4–O5": 1.18, "Co1–C6": 1.76, "C6–O7": 1.16, "Co1–N8": 1.66, "N8–O9": 1.17}, "bader_charge_e": -0.95, "bader_charges_e": {"Co1": 0.65, "C2": 0.5, "O3": -1.07, "C4": 0.51, "O5": -1.07, "C6": 0.91, "O7": -1.11, "N8": 0.1, "O9": -0.36}, "work_function_eV": {"the_layer_alone": 4.48, "with_it": 4.8}, "wavenumbers_cm-1": "100i 29 46 53 62 64 84 102 107 124 178 254 285 298 367 374 392 431 479 511 542 574 605 1789 1812 1868 1976", "to_the_nearest_spectators_Å": ["Co1–H(l) 1.95", "O5–H(l) 2.62", "C6–H(l) 2.65"], "structure_Å": "Co1 0.00 0.00 2.01; C2 1.55 -1.95 1.79; O3 1.91 -2.47 2.78; C4 -0.60 1.76 1.98; O5 -0.89 2.65 2.69; C6 1.59 0.55 2.53; O7 2.55 0.92 3.06; N8 -0.84 -0.82 3.18; O9 -1.21 -1.30 4.18; Co(s) -0.46 -0.63 -0.67; Si(s) -0.44 1.59 -0.07; Si(s) 1.45 -1.71 -0.08; H(l) -1.09 -0.99 0.74; H(l) -2.41 3.43 0.70; H(l) 2.13 2.39 0.69"}}, "notes": ["On the clean face, the saddle's mode hardly changes the reacting Co–C distance, so it's mainly another motion, such as a turn, a slide or an approach to the slab.", "In RPBE the reactant lies above the free molecule at this structure, so barriers and rates from that state mean little there."], "doubts": ["The barrier to getting through the layer from the gas has no estimate here, and may be what limits this step."], "run_times": ["a search for a fragment's layers with the learned potential PET-MAD (134 atoms): 1,707 s on 16 vCPUs (AMD EPYC).", "anneals by molecular dynamics, and relaxations with a learned potential, and not DFT (117 atoms): 96 s on one shared H100.", "relaxations with a learned potential, and not DFT (117 atoms): 1 s on one shared H100.", "rev-vdW-DF2 relaxation of a slab in our DFT code, 4 runs (117 atoms): 57 to 71 s each on 16 vCPUs (AMD EPYC).", "rev-vdW-DF2 single point on a slab in our DFT code, with a search for lower electronic states, 4 runs (117 to 126 atoms): 31 to 499 s each on 16 vCPUs (AMD EPYC, Intel Xeon).", "a search for a fragment's poses with the learned potential PET-MAD (117 atoms): 1,436 s on 16 vCPUs (AMD EPYC).", "a search for a step's saddles with the learned potential PET-MAD, 2 runs (117 to 126 atoms): 3,464 to 4,466 s each on 16 vCPUs (AMD EPYC, Intel Xeon).", "a search for a fragment's poses among spectators with the learned potential PET-MAD (126 atoms): 591 s on 16 vCPUs (Intel Xeon).", "rev-vdW-DF2 search for a saddle and its ends in our DFT code, with the learned potential PET-MAD choosing the steps (126 atoms): 1,157 s on 16 vCPUs (AMD EPYC).", "r²SCAN+rVV10 single point on a slab in our DFT code, with a search for lower electronic states, 2 runs (117 to 126 atoms): 161 to 389 s each on 16 vCPUs (AMD EPYC, Intel Xeon).", "optB88-vdW single point on a slab in our DFT code, with a search for lower electronic states, 2 runs (117 to 126 atoms): 49 to 268 s each on 16 vCPUs (AMD EPYC, Intel Xeon).", "RPBE single point on a slab in our DFT code, with a search for lower electronic states, 2 runs (117 to 126 atoms): 39 to 74 s each on 16 vCPUs (AMD EPYC, Intel Xeon).", "rev-vdW-DF2 force constants of an adsorbate by finite differences in our DFT code, 2 runs (126 atoms): 670 to 922 s each on 16 vCPUs (AMD EPYC, Intel Xeon)."]}